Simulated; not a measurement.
{"formula": "Mg2GeI6", "space_group": "P-31m", "property": "phonon spectrum", "method": {"name": "harmonic phonons by finite displacements in r²SCAN+rVV10", "program": "The DFT code for the forces and phonopy 4.13 for the interpolation, with our own scripts for the force constants and sums", "known_error": "In our tests of r²SCAN on insulators without moments, the highest optical frequency at Γ, without any longitudinal shift, was typically 1.3% from the measured one (91 crystals) and the entropy at 298 K 1.2% (62), with nine in ten within about 6 and 4%, but one soft polar mode was 30% too low."}, "notes": ["The force constants are from frozen waves at 4 distinct wavevectors, on a superlattice that is at least 13 Å across.", "The LO–TO splitting is from Born charges and ε∞ found by perturbation theory with r²SCAN.", "The optical frequencies at Γ are without the shift of the longitudinal modes.", "The sums over the modes are given whether or not the crystal survives to each temperature, and leave out anharmonicity and thermal expansion.", "An instability between the calculated wavevectors could be missed, as could a weak one to a uniform strain.", "The Debye temperature is that of a Debye spectrum with the same mean frequency, and can lie far from the usual one, which rests on the sound waves.", "The dispersion's lines are in the reciprocal axes of the conventional cell, and run from Γ up to the wave that doubles the primitive cell. A point with * is interpolated, which is least sure for the lowest branches, and can make a real mode imaginary. At ζ = 0 the longitudinal modes have their shift for that direction.", "The values leave out spin–orbit coupling.", "The remaining notes are on the crystal's structure and ground state.", "The gap of a halide in r²SCAN+rVV10 is typically 25 to 35% too narrow, by our tests."], "structure": {"cell": {"a": 7.251, "c": 6.878}, "sites": [["Mg", "2c", "1/3", "2/3", 0], ["Ge", "1a", 0, 0, 0], ["I", "6k", 0.3407, 0, 0.2454]], "relaxed_in": "r²SCAN+rVV10", "starting_structure": "a calculated one from the Alexandria database"}, "values": {"has_imaginary_modes": false, "highest_frequency_cm-1": 255, "optical_frequencies_at_gamma_cm-1": [52, 65, 68, 68, 72, 72, 77, 77, 83, 83, 98, 98, 98, 99, 100, 109, 109, 109, 169, 186, 186, 208, 208, 238], "highest_longitudinal_frequency_at_gamma_cm-1": 255, "frequencies_at_zone_boundary_cm-1": {"A": [18, 18, 36, 57, 65, 65, 68, 68, 68, 80, 80, 85, 85, 95, 95, 96, 98, 103, 103, 114, 114, 170, 189, 189, 211, 211, 255], "M": [34, 37, 46, 53, 58, 62, 67, 68, 69, 69, 72, 79, 81, 95, 97, 100, 102, 103, 105, 117, 128, 172, 187, 206, 207, 235, 239], "L": [36, 42, 49, 53, 54, 55, 64, 65, 66, 72, 75, 77, 84, 93, 98, 101, 101, 103, 107, 120, 122, 172, 190, 197, 213, 223, 232]}, "dispersion_cm-1": {"(ζ, 0, 0)": {"ζ = 0": [0, 0, 0, 52, 65, 68, 68, 72, 72, 77, 81, 83, 83, 98, 98, 99, 99, 100, 109, 109, 142, 169, 186, 208, 208, 232, 238], "ζ = 1/4*": [15, 26, 39, 51, 59, 66, 66, 70, 71, 75, 77, 80, 81, 94, 96, 100, 102, 107, 107, 109, 135, 170, 186, 208, 221, 226, 235], "ζ = 1/2": [34, 37, 46, 53, 58, 62, 67, 68, 69, 69, 72, 79, 81, 95, 97, 100, 102, 103, 105, 117, 128, 172, 187, 206, 207, 235, 239]}, "(ζ, ζ, 0)": {"ζ = 0": [0, 0, 0, 52, 65, 68, 68, 72, 72, 77, 81, 83, 83, 98, 98, 99, 99, 100, 109, 109, 142, 169, 186, 208, 208, 232, 238], "ζ = 1/3*": [43, 45, 45, 50, 50, 51, 68, 69, 71, 71, 78, 78, 85, 94, 94, 101, 101, 103, 116, 116, 117, 170, 187, 187, 228, 228, 243], "ζ = 1/2": [34, 37, 46, 53, 58, 62, 67, 68, 69, 69, 72, 79, 81, 95, 97, 100, 102, 103, 105, 117, 128, 172, 187, 206, 207, 235, 239]}, "(0, 0, ζ)": {"ζ = 0": [0, 0, 0, 53, 65, 68, 68, 72, 72, 77, 77, 83, 83, 98, 98, 99, 100, 102, 109, 109, 109, 169, 186, 186, 208, 208, 255], "ζ = 1/4*": [12, 12, 25, 55, 66, 66, 66, 71, 71, 77, 77, 85, 85, 96, 96, 97, 99, 103, 106, 111, 111, 169, 188, 188, 209, 209, 255], "ζ = 1/2": [18, 18, 36, 57, 65, 65, 68, 68, 68, 80, 80, 85, 85, 95, 95, 96, 98, 103, 103, 114, 114, 170, 189, 189, 211, 211, 255]}}, "density_of_states": {"bin_width_cm-1": 20, "percent_of_modes": [1, 6, 13, 24, 15, 16, 3, 0, 4, 6, 4, 7, 1]}, "mean_frequency_cm-1": 106, "mean_frequency_by_element_cm-1": {"Mg": 188, "Ge": 109, "I": 78}, "debye_temperature_of_the_mean_frequency_K": 204, "widest_gap_cm-1": 27, "branch_groups": [{"branches": 21, "range_cm-1": [0, 142], "kinetic_energy_percent": {"I": 83, "Ge": 13}}, {"branches": 1, "range_cm-1": [169, 172], "kinetic_energy_percent": {"Mg": 89, "I": 11}}, {"branches": 5, "range_cm-1": [183, 255], "kinetic_energy_percent": {"Mg": 86}}], "zero_point_energy_meV_per_atom": 19.8, "vibrational_free_energy_meV_per_atom": {"50 K": 18, "100 K": 10, "200 K": -20, "298 K": -62, "600 K": -235, "1000 K": -524}, "vibrational_entropy_J_per_K_mol_atoms": {"50 K": 9.1, "100 K": 20.9, "200 K": 36.2, "298 K": 45.7, "600 K": 62.9, "1000 K": 75.6}, "isochoric_heat_capacity_J_per_K_mol_atoms": {"50 K": 13.5, "100 K": 20.2, "200 K": 23.5, "298 K": 24.3, "600 K": 24.8, "1000 K": 24.9}, "isochoric_specific_heat_at_298_K_J_per_g_K": 0.247, "mean_on_site_force_constant_N_per_m": {"Mg": 54, "Ge": 60, "I": 54}, "rms_displacement_along_one_axis_at_298_K_Å": {"Mg": 0.148, "Ge": 0.141, "I": 0.135}, "rms_displacement_along_one_axis_at_0_K_Å": {"Mg": 0.067, "Ge": 0.052, "I": 0.045}, "rms_displacement_by_axis_at_298_K_Å": {"Mg": {"c": 0.168, "perpendicular to c": 0.136}, "Ge": {"c": 0.164, "perpendicular to c": 0.128}, "I": {"c": 0.143, "perpendicular to c": 0.132}}}, "ground_state": {"method": "r²SCAN+rVV10", "program": "dft", "energy_above_hull_meV_per_atom": 2, "magnetic_order": "none"}, "notes_on_the_results": {"notes": ["The zone's boundary is listed only where a wave doubles the cell. The softest mode there has 85% of its kinetic energy on I, and moves the atoms mostly perpendicular to c."]}, "run_times": {"this_property": ["r²SCAN+rVV10 single point, 9 runs (9 atoms, 4×4×4 k-mesh): 14 to 34 s each on 4 vCPUs (Intel Xeon), summing to 4.3 min.", "r²SCAN+rVV10 single point, 22 runs (18 atoms, 32 k-points): 8 to 31 s each on 16 vCPUs, summing to 6.4 min.", "r²SCAN DFPT permittivity and Born charges with their ground state (9 atoms, 4×4×4 k-mesh, further k-points of its own for the field's response): 18 s on 16 vCPUs (Intel Xeon).", "phonopy, phonon spectrum and thermal properties from given force constants (9 atoms): 2 s on 4 vCPUs (AMD EPYC).", "phonopy, phonon density of states from given force constants (9 atoms): 2 s on 4 vCPUs (AMD EPYC).", "phonopy, phonon dispersion from given force constants (9 atoms): 2 s on 4 vCPUs (AMD EPYC).", "Together these used 2.1 vCPU-hours."]}}